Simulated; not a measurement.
{"formula": "Ta3Nb2Ir", "space_group": "Cmmm", "property": "Bader charges", "method": {"name": "r²SCAN, with Bader's analysis of the density", "program": "our DFT code", "known_error": "In our tests on over 100 crystals, our DFT code's and VASP's mean charges of an element differed by 0.01 e in the median, and by about 0.3 e at most, in perchlorates, where our DFT code's match a calculation with all the electrons."}, "notes": ["Sites are numbered by element in the order of the structure's list, and are given only where an element's atoms differ by 0.05 e or more.", "A Bader charge is not an oxidation state: in a salt it's usually smaller, and in an alloy it also counts how the atoms share the space.", "Our own script averages the atoms' charges, and gives any maximum of the density on a bond between two like atoms of a non-metal or metalloid to those atoms.", "Electrons between the atoms, as in an electride, count as an atom's unless the density has a maximum there.", "The values leave out spin–orbit coupling."], "structure": {"cell": {"a": 4.584, "b": 13.771, "c": 6.534}, "sites": [["Ta", "4k", 0, 0, 0.2521], ["Ta", "8n", 0, 0.3323, 0.2523], ["Nb", "2b", 0.5, 0, 0], ["Nb", "2c", 0.5, 0, 0.5], ["Nb", "4i", 0, 0.1679, 0], ["Ir", "4j", 0, 0.1668, 0.5]], "relaxed_in": "r²SCAN", "starting_structure": "a calculated one from the Alexandria database"}, "values": {"mean_charges_e": {"Ta": 0.48, "Nb": 0.19, "Ir": -1.82}, "charges_of_unlike_sites_e": {"Ta1": 0.39, "Ta2": 0.53, "Nb1": 0.2, "Nb2": 0.22, "Nb3": 0.17}, "mean_basin_volumes_Å3": {"Ta": 16.3, "Nb": 16.1, "Ir": 22.1}}, "ground_state": {"method": "r²SCAN", "program": "our DFT code", "energy_above_hull_meV_per_atom": 44, "magnetic_order": "none"}, "run_times": {"this_property": ["Our DFT code, r²SCAN single point with Bader charges (12 atoms, 432 k-points): 60 s on 4 vCPUs (AMD EPYC)."]}}